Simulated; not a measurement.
{"formula": "Cu2ZrTe2Se", "space_group": "C2/m", "property": "band gap under pressure", "method": {"name": "r²SCAN, from cells of slightly less and more volume with the shape and atoms relaxed, at 0 K", "program": "dft", "known_error": "In our tests of r²SCAN on nine mostly stiff crystals without moments, the gap's dE/d ln V was on average 1.0 eV from the measured one and its dE/dP 7 meV per GPa, though a soft crystal's error per GPa can be many times that."}, "notes": ["The slopes leave out spin–orbit coupling, which can change them.", "The remaining notes are on the crystal's structure and ground state.", "r²SCAN puts Cu's and Ag's filled d levels too high, so such a compound's gap is typically 0.6 to 1.1 eV too narrow, and can close."], "structure": {"cell": {"a": 20.004, "b": 4.04, "c": 7.271, "beta": 98.58}, "sites": [["Cu", "4i", 0.0454, 0, 0.1577], ["Cu", "4i", 0.2866, 0, 0.5765], ["Zr", "4i", 0.3583, 0, 0.9504], ["Te", "4i", 0.2496, 0, 0.2191], ["Te", "4i", 0.4184, 0, 0.6298], ["Se", "4i", 0.0812, 0, 0.8535]], "relaxed_in": "r²SCAN", "starting_structure": "a calculated one, made by putting other elements into a structure from the Materials Project or the Crystallography Open Database and relaxing it with the learned potential PET-OMat"}, "values": {"gap_slope_with_pressure_meV_per_GPa": -52.8, "gap_slope_with_log_volume_eV": 2.34, "least_direct_gap_slope_with_log_volume_eV": 1.76, "hydrostatic_bulk_modulus_GPa": 44.2}, "ground_state": {"method": "r²SCAN", "program": "dft", "energy_above_hull_meV_per_atom": 0, "band_gap_eV": 0.31, "band_gap_with_spin_orbit_eV": 0.24, "magnetic_order": "none"}, "notes_on_the_results": {"notes": ["With 1% less and more volume (steps of 0.01 in ln V), and the shape and atoms relaxed, the pressure changes by +0.45 and −0.43 GPa, which is a bulk modulus of 44.2 GPa. Each 1% of volume changes a by 0.31%, b by 0.23% and c by 0.50%, and the angles too.", "The r²SCAN gap changes by −23 meV when squeezed and by +24 meV when stretched, so dE/d ln V is 2.34 eV and dE/dP is −52.8 meV per GPa.", "The least direct gap changes by −17 meV when squeezed and by +18 meV when stretched, so its dE/d ln V is 1.76 eV and its dE/dP is −39.8 meV per GPa."]}, "run_times": {"this_property": ["r²SCAN relaxation in a fixed cell, 7 runs (12 atoms, 135 k-points): from 11 s (1 step) to 27 s (6 steps) on 16 vCPUs (AMD EPYC), summing to 2.5 min.", "r²SCAN single point with band energies, 3 runs (12 atoms, bands at 45 k-points): from 9 s (100 k-points) to 12 s (96 k-points) on 16 vCPUs (AMD EPYC), summing to 32 s.", "Together these used 48 vCPU-minutes."]}}